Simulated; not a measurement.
{"formula": "Y4C2Te", "space_group": "R-3m", "property": "relaxed structure and formation energy", "method": {"name": "r²SCAN+rVV10", "program": "dft", "known_error": "On layered crystals in our tests, it missed measured formation enthalpies by 0.08 eV per atom and volumes by 1.9% on average. Its competing phases and elements may have used any of our builds. Put on one zero, their energies agreed within 0.13 meV per atom in nine of ten, but about one magnetic run in fifty ended in another state."}, "notes": ["A learned potential took the relaxation's first steps, and DFT finished it. No distortion of lower symmetry was looked for, except any that an order of spins or orbitals brings, so the crystal may be unstable against one.", "The values with spin–orbit coupling rest on a further run, with no atom moved and the spins started along c. All the others leave it out.", "The hull is built from a list of measured and predicted phases of these elements, in the same method. Most of those were relaxed by a learned potential and then loosely by DFT, which in a few left the potential's cell as it was.", "In our tests the cohesive energies of 22 transition metals missed by 0.4 eV per atom on average, and a compound carries its elements' errors in proportion.", "The states at the Fermi level are averaged over about 0.1 eV.", "A label such as Y1 counts that element's sites, in the structure's order.", "Our list of phases has no other structure of this formula, so none was compared."], "caution": "Some of these results are doubtful; see the notes after them.", "values": {"formation_energy_eV_per_atom": -0.77, "energy_above_hull_meV_per_atom": 55, "cohesive_energy_eV_per_atom": 5.81, "band_gap_eV": 0.0, "states_at_fermi_level_per_eV_per_atom": 0.44, "unenhanced_sommerfeld_coefficient_mJ_per_K2_per_mol_of_atoms": 1.03, "density_g_per_cm3": 5.26, "volume_Å3_per_atom": 22.9, "magnetic_order": "ferromagnetic", "kind_of_order_is_decided_in_this_method": false, "net_moment_μB_per_formula_unit": 0.25, "formation_energy_with_spin_orbit_eV_per_atom": -0.768, "band_gap_with_spin_orbit_eV": 0.0, "dimensions_of_bonding": 2, "is_polar": false, "nearest_neighbours_Å": {"Y–C": 2.51, "Y–Te": 3.07}, "neighbours": {"Y1": "3 C at 2.51 Å and 3 Y at 3.41 Å", "Y2": "3 C at 2.56 Å, 3 Te at 3.07 Å and 3 Y at 3.41 Å [YC₃Te₃ octahedron, angles 75 to 95°]", "C": "6 Y (3 at 2.51 and 3 at 2.56 Å)", "Te": "6 Y at 3.07 Å"}, "lowest_mixture_of_other_formulas": [{"formula": "Y6C3Te2", "space_group": "C2/m", "share_of_atoms": 0.786, "formation_energy_eV_per_atom": -0.933, "structure_is_from": "Alexandria"}, {"formula": "Y2C", "space_group": "R-3m", "share_of_atoms": 0.214, "formation_energy_eV_per_atom": -0.428, "structure_is_from": "the Materials Project"}], "energy_above_that_mixture_meV_per_atom": 55}, "structure": {"cell": {"a": 3.742, "c": 39.645}, "sites": [["Y", "6c", 0, 0, 0.1215], ["Y", "6c", 0, 0, 0.2785], ["C", "6c", 0, 0, 0.4228], ["Te", "3a", 0, 0, 0]], "relaxed_in": "r²SCAN+rVV10", "before_relaxation": {"source": "a calculated one from the Alexandria database", "space_group": "R-3m", "cell": {"a": 3.746, "c": 40.049}, "sites": [["Y", "6c", 0, 0, 0.1213], ["Y", "6c", 0, 0, 0.2782], ["C", "6c", 0, 0, 0.4231], ["Te", "3a", 0, 0, 0]]}}, "notes_on_the_results": {"notes": ["Its moments are too faint for the states to be ranked, so the kind of order isn't decided.", "Through its 3 C, Y1 shares edges with 3 Y, and corners with 9 Y (Y–C–Y 97 to 178°). Through its 3 C and 3 Te, Y2 shares edges with 12 Y, and corners with 6 Y (Y–C/Te–Y 178 to 180°).", "The strongest bonds, judged by their lengths, form layers, and the shortest contact between those is Y–Y at 4.18 Å.", "The formation energy is relative to hcp Y (ferromagnetic in r²SCAN+rVV10, unlike the real metal; the moments lower that metal by about 40 meV per Y atom), graphite and trigonal Te.", "DFT often gives a metal weak moments that the real one lacks, so this one's may not be real.", "Its states at the Fermi level have no value with spin–orbit coupling, since the ground state and the further runs with it and without it don't all have the same net moment, which may or may not be the coupling's doing."]}, "run_times": {"relaxation_and_ground_state": ["The learned potential PET-MAD, first guess at the structure, which DFT may not use (7 atoms): 13 s on 4 vCPUs (AMD EPYC).", "r²SCAN+rVV10 single point, 5 runs (7 atoms): from 8 s (200 k-points, light settings) to 15 s (200 k-points, spin-polarised, light settings) on 4 vCPUs (AMD EPYC), summing to 60 s.", "r²SCAN+rVV10 single point, 4 runs (spin-polarised): from 12 s (7 atoms, 675 k-points) to 23 s (14 atoms, 100 k-points, light settings) on 16 vCPUs (AMD EPYC), summing to 68 s.", "r²SCAN+rVV10 relaxation (7 atoms, 256 k-points, spin-polarised, 7 steps): 14 s on 16 vCPUs (AMD EPYC).", "r²SCAN+rVV10 single point with band energies (7 atoms, 675 k-points, bands at 160 k-points, spin-polarised): 13 s on 16 vCPUs (AMD EPYC).", "r²SCAN+rVV10 single point with density of states (7 atoms, 128 k-points, 1,024-point k-mesh for the density of states, spin-polarised): 10 s on 16 vCPUs (AMD EPYC).", "r²SCAN+rVV10+SOC single point with density of states (7 atoms, 128 k-points, 1,024-point k-mesh for the density of states): 21 s on 16 vCPUs (AMD EPYC).", "Together these used 38 vCPU-minutes."]}}